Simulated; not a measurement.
{"formula": "C8H13ClN4O3", "space_group": "C2", "property": "relaxed structure and formation energy", "method": {"name": "r²SCAN+rVV10", "program": "dft", "known_error": "On molecular and organic crystals with hydrogen in our tests, none with a Hubbard U, it put 14 formation energies 0.1 eV per atom below their measured enthalpies, and made volumes 5% too small, on average. Its competing phases and elements may have used any of our builds. Put on one zero, their energies agreed within 0.13 meV per atom in nine of ten, but about one magnetic run in fifty ended in another state."}, "notes": ["The hull is built from a list of measured and predicted phases of these elements, in the same method. Most of those were relaxed by a learned potential and then loosely by DFT, which in a few left the potential's cell as it was.", "The formation energy leaves out zero-point energy, which matters with so much hydrogen, and in our tests those of compounds rich in N–H bonds lay 0.06 to 0.19 eV per atom below their measured enthalpies.", "The cohesive energy is relative to free atoms, and not to free molecules.", "An organic compound can lie far above the hull and still keep, since its bonds change only over high barriers.", "The groups are judged by their atoms' distances, and leave out bonds to metals.", "A label such as C1 counts that element's sites, in the structure's order.", "The formation energy is relative to graphite, H₂ molecules, O₂ molecules, N₂ molecules and Cl₂ molecules.", "Our list of phases has no other structure of this formula, so none was compared.", "In a crystal of molecules, the gap in r²SCAN+rVV10 was typically 35 to 45% narrower than by G₀W₀ in our tests."], "values": {"formation_energy_eV_per_atom": -0.414, "energy_above_hull_meV_per_atom": 147, "cohesive_energy_eV_per_atom": 4.59, "band_gap_eV": 4.68, "gap_is_direct": true, "least_direct_gap_eV": 4.68, "density_g_per_cm3": 1.6, "volume_Å3_per_atom": 8.9, "magnetic_order": "none", "covalent_groups_of_non_metals_per_formula_unit": {"C8H13N4O3": 1}, "dimensions_of_bonding": 0, "is_polar": true, "nearest_neighbours_Å": {"H–N": 1.02, "C–H": 1.08, "C–O": 1.23, "C–C": 1.36, "H–Cl": 2.08}, "neighbours": {"C1": "2 H at 1.09 and 1.10 Å (106° apart), 1 N at 1.44 Å and 1 C at 1.52 Å (N–C–C 110°)", "C2": "2 O at 1.24 and 1.28 Å (124° apart) and 1 C at 1.52 Å", "C3": "1 H at 1.08 Å, 1 C at 1.36 Å and 1 N at 1.37 Å (C–C–N 107°)", "C4": "1 H at 1.08 Å and 2 N at 1.33 Å (N–C–N 108°)", "C5": "1 O at 1.23 Å, 1 N at 1.33 Å (O–C–N 125°) and 1 C at 1.53 Å", "C6": "2 C at 1.36 and 1.48 Å and 1 N at 1.38 Å", "C7": "1 H at 1.09 Å, 1 N at 1.48 Å and 2 C at 1.53 and 1.54 Å", "C8": "2 H at 1.09 Å (107° apart) and 2 C at 1.48 and 1.54 Å (C–C–C 112°)", "H1, H3, H5, H6, H7, H8 and H12": "1 C at 1.08 to 1.10 Å", "H2, H10 and H11": "1 N at 1.03 to 1.04 Å, facing 1 Cl at 2.08 to 2.18 Å (N–H···Cl 152 to 172°)", "H4": "1 N at 1.02 Å, facing 1 O at 2.04 Å (N–H···O 152°)", "H9 and H13": "1 N at 1.04 to 1.08 Å, facing 1 O at 1.56 to 1.73 Å (N–H···O 159 to 173°)", "O1, O2 and O3": "1 C at 1.23 to 1.28 Å", "N1, N2 and N3": "1 H at 1.02 to 1.08 Å and 2 C at 1.33 to 1.44 Å (C–N–C 109 to 123°)", "N4": "3 H (1 at 1.03 and 2 at 1.04 Å) and 1 C at 1.48 Å", "Cl": "1 H at 2.08 Å"}, "lowest_mixture_of_other_formulas": [{"formula": "NH4CH2O2N", "space_group": "Ibam", "share_of_atoms": 0.569, "formation_energy_eV_per_atom": -0.731, "structure_is_from": "the Materials Project"}, {"formula": "C", "share_of_atoms": 0.224}, {"formula": "NH4Cl", "space_group": "P-43m", "share_of_atoms": 0.207, "formation_energy_eV_per_atom": -0.706, "structure_is_from": "the Materials Project"}], "energy_above_that_mixture_meV_per_atom": 147}, "structure": {"cell": {"a": 16.655, "b": 6.795, "c": 9.593, "beta": 107.99}, "sites": [["C", "4c", 0.0186, 0, 0.2095], ["C", "4c", 0.097, 0.9935, 0.3434], ["C", "4c", 0.1038, 0.4737, 0.2336], ["C", "4c", 0.124, 0.5139, 0.4698], ["C", "4c", 0.1299, 0.0885, 0.8434], ["C", "4c", 0.1881, 0.4552, 0.3045], ["C", "4c", 0.1998, 0.1249, 0.7739], ["C", "4c", 0.2416, 0.9285, 0.7574], ["H", "4c", 0.0087, 0.8559, 0.1555], ["H", "4c", 0.0014, 0.5309, 0.3113], ["H", "4c", 0.0302, 0.1032, 0.1303], ["H", "4c", 0.0459, 0.0609, 0.638], ["H", "4c", 0.0692, 0.466, 0.1186], ["H", "4c", 0.1133, 0.5372, 0.5742], ["H", "4c", 0.1738, 0.1916, 0.6661], ["H", "4c", 0.1927, 0.8343, 0.6874], ["H", "4c", 0.197, 0.8185, 0.1869], ["H", "4c", 0.2031, 0.7028, 0.0339], ["H", "4c", 0.2298, 0.3851, 0.8876], ["H", "4c", 0.2337, 0.3551, 0.1367], ["H", "4c", 0.2571, 0.4666, 0.5395], ["O", "4c", 0.0916, 0.0463, 0.4642], ["O", "4c", 0.1463, 0.0838, 0.9778], ["O", "4c", 0.1648, 0.9334, 0.3219], ["N", "4c", 0.0538, 0.0568, 0.7475], ["N", "4c", 0.0657, 0.5102, 0.3387], ["N", "4c", 0.1989, 0.4811, 0.4516], ["N", "4c", 0.238, 0.764, 0.1328], ["Cl", "4c", 0.1172, 0.5687, 0.8412]], "relaxed_in": "r²SCAN+rVV10", "before_relaxation": {"source": "a measured one from the Crystallography Open Database", "space_group": "C2", "cell": {"a": 16.698, "b": 7.036, "c": 9.709, "beta": 108.75}, "sites": [["C", "4c", 0.0174, 0, 0.2108], ["C", "4c", 0.097, 0.9905, 0.3443], ["C", "4c", 0.1032, 0.4764, 0.2321], ["C", "4c", 0.1247, 0.5111, 0.4656], ["C", "4c", 0.1305, 0.0871, 0.8411], ["C", "4c", 0.1876, 0.4594, 0.3016], ["C", "4c", 0.2001, 0.1233, 0.7727], ["C", "4c", 0.2428, 0.9346, 0.7596], ["H", "4c", 0.0066, 0.873, 0.1622], ["H", "4c", 0.0099, 0.5251, 0.3199], ["H", "4c", 0.0258, 0.0944, 0.1398], ["H", "4c", 0.0475, 0.068, 0.6509], ["H", "4c", 0.074, 0.4672, 0.1248], ["H", "4c", 0.1148, 0.5315, 0.5607], ["H", "4c", 0.1741, 0.1786, 0.6734], ["H", "4c", 0.1997, 0.8463, 0.696], ["H", "4c", 0.2014, 0.7963, 0.1802], ["H", "4c", 0.2106, 0.7077, 0.0491], ["H", "4c", 0.2336, 0.3651, 0.88], ["H", "4c", 0.2344, 0.3751, 0.1419], ["H", "4c", 0.2487, 0.478, 0.5201], ["O", "4c", 0.0915, 0.0401, 0.4626], ["O", "4c", 0.1472, 0.0837, 0.9739], ["O", "4c", 0.164, 0.9346, 0.323], ["N", "4c", 0.0546, 0.055, 0.7463], ["N", "4c", 0.0656, 0.5085, 0.3365], ["N", "4c", 0.1988, 0.4822, 0.4482], ["N", "4c", 0.2385, 0.7618, 0.1351], ["Cl", "4c", 0.1199, 0.5669, 0.837]]}}, "measured": ["Measured at an unlisted temperature: a = 16.698 Å, b = 7.036 Å, c = 9.709 Å and β = 108.75° (Steiner, Acta Crystallographica C, 1997; COD 2006254). The relaxed volume is 4.4% smaller. In the measured cell, the relaxed fractional coordinates put every atom but H within 0.07 Å of its measured place, and every H within 0.22 Å. A measured place of H is often rough, above all where it was found with X-rays, which hardly see H and put it too near the atom that it is bonded to."], "notes_on_the_results": {"notes": ["DFT reaches this structure both by itself and after a learned potential has taken the relaxation's first steps. No distortion of lower symmetry was looked for, except any that an order of spins or orbitals brings, so the crystal may be unstable against one.", "The strongest bonds, judged by their lengths, form separate C₈H₁₃O₃N₄ groups and single Cl atoms, and the shortest contact between those is H–O at 1.56 Å. That joins two of one kind of part, and not parts of different kinds. Between atoms other than H it is O–N at 2.63 Å.", "No moments survive from a start with parallel spins.", "The band gap is direct, at the zone-boundary point k = (1, 0, 0). Here k is in the reciprocal axes of the conventional cell."]}, "run_times": {"relaxation_and_ground_state": ["The learned potential PET-MAD, first guess at the structure, which DFT may not use (58 atoms): 50 s on 4 vCPUs (AMD EPYC).", "r²SCAN+rVV10 single point, 2 runs (58 atoms, 30 k-points, spin-polarised): 23 to 24 s each on 16 vCPUs (AMD EPYC).", "r²SCAN+rVV10 relaxation, 4 runs (58 atoms): from 14 s (15 k-points, 7 steps) to 31 s (30 k-points, 12 steps) on 16 vCPUs (AMD EPYC), summing to 92 s.", "r²SCAN+rVV10 single point with band energies, 2 runs (58 atoms, 30 k-points): 18 s (bands at 66 k-points) and 20 s (bands at 24 k-points) on 16 vCPUs (AMD EPYC).", "Together these used 51 vCPU-minutes."]}}